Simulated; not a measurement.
{"formula": "Na2CdGe2Se6", "space_group": "Cc", "property": "relaxed structure and formation energy", "method": {"name": "r²SCAN+rVV10", "program": "dft", "known_error": "On compounds with a large volume per atom in our tests, it missed measured formation enthalpies by 0.06 eV per atom and volumes by 1.7% on average. Its competing phases and elements may have used any of our builds. Put on one zero, their energies agreed within 0.13 meV per atom in nine of ten, but about one magnetic run in fifty ended in another state."}, "notes": ["A learned potential took the relaxation's first steps, and DFT finished it. No distortion of lower symmetry was looked for, except any that an order of spins or orbitals brings, so the crystal may be unstable against one.", "The hull is built from a list of measured and predicted phases of these elements, in the same method. Most of those were relaxed by a learned potential and then loosely by DFT, which in a few left the potential's cell as it was.", "A label such as Na1 counts that element's sites, in the structure's order.", "The formation energy is relative to bcc Na, hcp Cd, diamond Ge and trigonal Se.", "Our list of phases has no other structure of this formula, so none was compared.", "The gap in r²SCAN+rVV10 is typically 20 to 30% too narrow, by our tests."], "structure": {"cell": {"a": 7.542, "b": 13.22, "c": 12.11, "beta": 98.49}, "sites": [["Na", "4a", 0, 0.0042, 0], ["Na", "4a", 0.1095, 0.3009, 0.633], ["Cd", "4a", 0.1692, 0.2515, 0.2906], ["Ge", "4a", 0.0483, 0.3599, 0.0106], ["Ge", "4a", 0.3589, 0.0228, 0.7623], ["Se", "4a", 0.0892, 0.0581, 0.2732], ["Se", "4a", 0.1279, 0.4333, 0.8438], ["Se", "4a", 0.3158, 0.3449, 0.1322], ["Se", "4a", 0.3433, 0.1884, 0.8182], ["Se", "4a", 0.3755, 0.2865, 0.4835], ["Se", "4a", 0.3898, 0.0034, 0.0697]], "relaxed_in": "r²SCAN+rVV10", "before_relaxation": {"source": "a measured one from the Crystallography Open Database", "space_group": "Cc", "cell": {"a": 7.589, "b": 13.182, "c": 12.069, "beta": 98.83}, "sites": [["Na", "4a", 0, 0.0066, 0], ["Na", "4a", 0.1046, 0.2986, 0.6273], ["Cd", "4a", 0.1699, 0.2499, 0.2908], ["Ge", "4a", 0.0473, 0.3611, 0.0121], ["Ge", "4a", 0.3636, 0.0231, 0.764], ["Se", "4a", 0.0953, 0.0565, 0.2735], ["Se", "4a", 0.1267, 0.4323, 0.845], ["Se", "4a", 0.3107, 0.345, 0.1345], ["Se", "4a", 0.35, 0.1882, 0.82], ["Se", "4a", 0.3757, 0.2842, 0.4832], ["Se", "4a", 0.3901, 0.0022, 0.0713]]}}, "values": {"formation_energy_eV_per_atom": -0.706, "energy_above_hull_meV_per_atom": 5, "cohesive_energy_eV_per_atom": 3.24, "band_gap_eV": 1.91, "gap_is_direct": true, "least_direct_gap_eV": 1.91, "density_g_per_cm3": 4.32, "volume_Å3_per_atom": 27.14, "magnetic_order": "none", "dimensions_of_bonding": 3, "is_polar": true, "nearest_neighbours_Å": {"Ge–Se": 2.3, "Cd–Se": 2.63, "Na–Se": 2.9}, "neighbours": {"Na1": "6 Se at 2.92 to 3.35 Å", "Na2": "5 Se at 2.90 to 3.11 Å", "Cd": "4 Se (1 at 2.63, 2 at 2.65 and 1 at 2.66 Å) [CdSe₄ tetrahedron, angles 95 to 121°]", "Ge1 and Ge2": "4 Se at 2.30 to 2.43 Å [GeSe₄ tetrahedron, angles 97 to 116°]", "Se1 and Se3": "1 Ge at 2.32 Å, 1 Cd at 2.63 to 2.66 Å and 2 Na at 2.94 to 3.35 Å", "Se2 and Se6": "2 Ge at 2.40 to 2.43 Å (104 to 107° apart) and 2 Na at 2.94 to 3.28 Å", "Se4": "1 Ge at 2.30 Å, 1 Cd at 2.65 Å (Ge–Se–Cd 99°) and 1 Na at 3.03 Å", "Se5": "1 Ge at 2.33 Å, 1 Cd at 2.65 Å and 2 Na at 2.90 and 2.92 Å"}, "shortest_distances_of_other_pairs_Å": {"Cd–Ge": 3.67, "Ge–Ge": 3.8, "Na–Ge": 3.87}, "lowest_mixture_of_other_formulas": [{"formula": "Na2Ge2Se5", "space_group": "Pna2_1", "share_of_atoms": 0.818, "formation_energy_eV_per_atom": -0.707, "structure_is_from": "the Materials Project"}, {"formula": "CdSe", "space_group": "P6_3mc", "share_of_atoms": 0.182, "formation_energy_eV_per_atom": -0.726, "structure_is_from": "the Materials Project"}], "energy_above_that_mixture_meV_per_atom": 5}, "measured": ["Measured at an unlisted temperature: a = 7.589 Å, b = 13.182 Å, c = 12.069 Å and β = 98.83° (Li et al., Dalton Transactions, 2017; COD 7041836). The relaxed volume is 0.1% larger. In the measured cell, the relaxed fractional coordinates put every atom within 0.09 Å of its measured place.", "Measured: volume 27.11 Å³/atom (296 K, diffraction)."], "notes_on_the_results": {"notes": ["Through its 6 Se, Na1 shares edges with 2 Ge, and corners with 6 Na (Na–Se–Na 93 to 143°), 4 Cd and 4 Ge. Through its 5 Se, Na2 shares an edge with 1 Ge, and corners with 4 Na (Na–Se–Na 93 to 125°), 3 Cd and 5 Ge. Through its 4 Se, Cd shares corners with 7 Na and 4 Ge. Through its 4 Se, Ge1 shares an edge with 1 Na, and corners with 6 Na, 2 Cd and 2 Ge (Ge–Se–Ge 104 to 107°). Through its 4 Se, Ge2 shares edges with 2 Na, and corners with 3 Na, 2 Cd and 2 Ge (Ge–Se–Ge 104 to 107°).", "The relaxed crystal is itself among the listed phases, and the Materials Project or the COD lists a sample in its space group.", "No moments survive from a start with parallel spins.", "The band gap is direct, at Γ."]}, "run_times": {"relaxation_and_ground_state": ["The learned potential PET-MAD, first guess at the structure, which DFT may not use (22 atoms): 14 s on 4 vCPUs (AMD EPYC).", "r²SCAN+rVV10 single point, 2 runs (22 atoms): 21 s (18 k-points, spin-polarised) and 38 s (75 k-points) on 16 vCPUs.", "r²SCAN+rVV10 relaxation (22 atoms, 18 k-points, 7 steps): 23 s on 16 vCPUs (AMD EPYC).", "r²SCAN+rVV10 single point with band energies, 2 runs (22 atoms, 18 k-points): 11 s (bands at 5 k-points) and 35 s (bands at 45 k-points) on 16 vCPUs (AMD EPYC).", "Together these used 35 vCPU-minutes."]}}